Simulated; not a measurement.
{"reaction": "Sn(dmamp)2 + NH3 → Sn(NH2)(dmamp) + Hdmamp", "what": "Exchange of dmamp in bis(1-dimethylamino-2-methyl-2-propoxo)tin with NH3, in the gas", "ligands": {"dmamp": "1-dimethylamino-2-methyl-2-propoxo", "NH2": "amido"}, "about": "Each species is calculated as one uncharged molecule in vacuum, in its lowest form found, whatever its form in a real solid, liquid or vapour. Molecules are chosen to fill series, and some have never been made.", "series": ["Exchange of dmamp in M(dmamp)2 with NH3, in the gas", "Exchange of X in SnX2 with NH3, in the gas", "Exchange of dmamp in Sn(dmamp)2 with a co-reactant, in the gas"], "method": {"program": "The DFT code, in Gaussian basis sets, with all electrons and scalar relativity (X2C).", "structures": "Shapes, conformers and spins were searched with the learned potential OrbMol-v2. The lowest few of each spin were then relaxed in PBE0-D3(BJ), which also gave the harmonic vibrations. That used x2c-TZVPPall on C and H, and the energies' basis on other atoms.", "energies": "Single points on those structures, each with a search for lower electronic states, in x2c-TZVPPall (quadruple zeta from K on) with added diffuse functions, and with no counterpoise correction. Open shells are unrestricted, and so is a singlet where that lowers it. Each species has the spin that is lowest in ωB97M-V, which is the main method. ωB97M(2) is a double hybrid.", "thermal_terms": "An ideal gas at 1 bar, of rigid rotors with PBE0-D3(BJ)'s unscaled harmonic vibrations. The entropy of modes under about 100 cm⁻¹ is damped by Grimme's formula. Only one conformer counts, so entropies and free energies of floppy molecules are rough. All the methods share these terms, and the spin–orbit shift.", "charges_and_bond_orders": "Intrinsic charges and spin populations come from the DFT code's own form of intrinsic atomic orbitals, and bond orders are Wiberg–Mayer indices in similar orbitals.", "spin_orbit_coupling": "Its shift is that of self-consistent two-component PBE0, in a triple-zeta basis with spin–orbit core potentials on heavy atoms. A light degenerate radical has its first-order lowering instead, and a free F, Cl or Br atom has its hydride's shift plus that lowering (an atom's from the DFT code's built-in PBE atom)."}, "check_against_measurements": "This reaction counts as unchecked, as the check had too few cases like it. On 30 measured exchange enthalpies (nearly all the mean, per ligand, of replacing all of a centre's halides, methyls or hydrides with HF or water), ωB97M-V is off by a mean of 5 kJ/mol (11%), and passes the marks that were set beforehand.", "check_of_the_search": "Of 139 random reactions that were searched again, with 2.5 times the effort and other random starts, 0 of 263 species and 2 of 32 saddles came out over 4 kJ/mol lower. The largest fall in a barrier was 41 kJ/mol (13%). The reaction enthalpies moved by a mean of 0.1 kJ/mol (0.04%). That leaves out 1 whose repeat hadn't ended.", "products_less_reactants": {"enthalpy_at_298_K_kJ_per_mol": {"ωB97M-V": 85.2, "PBE0-D3(BJ)": 75.7, "r²SCAN-D4": 82.6, "ωB97M(2)": 87.1}, "agreement": "The 4 values agree on its sign. They span 11 kJ/mol, or 13% of ωB97M-V's.", "its_parts_kJ_per_mol": {"ωB97M-V electronic energy": 86.9, "spin–orbit shift": -0.2, "PBE0-D3(BJ) zero-point energy": 1.8, "heating to 298 K": -3.2}, "PBE0-D3(BJ)_entropy_at_298_K_J_per_mol_K": 60, "ωB97M-V_Gibbs_energy_at_1_bar_kJ_per_mol": {"298 K": 67, "500 K": 54, "700 K": 39}, "D3(BJ)_dispersion's_part_of_PBE0's_value_kJ_per_mol": 20.7}, "barrier": {"path": "One step, in the reactant's spin, in which one molecule of the co-reactant binds to the centre, and passes a hydrogen to the leaving ligand's donor atom. No other mechanism was searched, and one may be faster. Any complex of the two reactants isn't calculated here. Where a Lewis acid meets a base such as NH3 or H2O, the barrier from their complex can be higher by 100 kJ/mol or more.", "search": "It's the lowest found in 24 tries with the learned potential OrbMol-v2, refined in PBE0-D3(BJ). Only the potential's own saddle, which lies close by, was followed downhill to both sides.", "check_against_measurements": "This kind of step is unchecked, as the check had no such case. A check on 9 measured activation energies (of β-hydride elimination from alkyls of B, Al and Ga, and of the decay of SiH4, Si2H6 and GeH4) missed its marks, as only 5 gave a saddle in PBE0. With ωB97M-V added for such saddles, 9 of the same cases give one, and ωB97M-V is off by a mean of 10 kJ/mol (6.3%), and most on Si2H6, whose saddle lies under its products. Its changes between like molecules are 83% off, and too few are clear for a verdict.", "notes": ["In enthalpy the saddle lies below the separate products, so parting those takes more than this barrier."], "from_the_separate_reactants_to_the_saddle_without_tunnelling": {"enthalpy_at_298_K_kJ_per_mol": {"ωB97M-V": 58.0, "PBE0-D3(BJ)": 48.1, "r²SCAN-D4": 48.7, "ωB97M(2)": 64.2}, "agreement": "The 4 values agree on its sign. They span 16 kJ/mol, or 28% of ωB97M-V's.", "its_parts_kJ_per_mol": {"ωB97M-V electronic energy": 67.0, "spin–orbit shift": 0.1, "PBE0-D3(BJ) zero-point energy": -5.5, "heating to 298 K": -3.6}, "PBE0-D3(BJ)_entropy_at_298_K_J_per_mol_K": -150, "ωB97M-V_Gibbs_energy_at_1_bar_kJ_per_mol": {"298 K": 103, "500 K": 134, "700 K": 165}, "D3(BJ)_dispersion's_part_of_PBE0's_value_kJ_per_mol": -9.9}, "saddle_in_PBE0-D3(BJ)": {"imaginary_wavenumber_cm⁻¹": 666, "breaking": [{"bond": "N–H", "length_Å": 1.378, "order": 0.37}, {"bond": "Sn–O", "length_Å": 2.356, "order": 0.3}], "forming": [{"bond": "O–H", "length_Å": 1.127, "order": 0.48}, {"bond": "Sn–N", "length_Å": 2.246, "order": 0.57}], "moving_hydrogen's_intrinsic_charge_e": 0.34, "centre's_intrinsic_charge_e": 0.8, "atoms_Å": "Sn 0.000 0.000 0.000; O 0.495 -1.924 -0.514; C 1.476 -2.327 -1.413; C 0.979 -3.582 -2.132; C 2.761 -2.699 -0.668; C 1.691 -1.259 -2.504; N 1.829 0.105 -2.010; C 1.288 1.069 -2.951; C 3.191 0.469 -1.672; H 0.792 -4.369 -1.400; H 1.706 -3.953 -2.859; H 0.043 -3.371 -2.653; H 3.118 -1.882 -0.044; H 2.555 -3.544 -0.009; H 3.563 -2.985 -1.354; H 0.793 -1.279 -3.125; H 2.537 -1.533 -3.153; H 1.829 1.061 -3.909; H 1.355 2.072 -2.526; H 0.235 0.854 -3.140; H 3.201 1.460 -1.217; H 3.616 -0.232 -0.961; H 3.836 0.489 -2.564; O -0.472 -0.668 2.209; C -0.981 -1.933 2.564; C 0.164 -2.901 2.841; C -1.828 -1.779 3.823; C -1.814 -2.494 1.380; N -2.260 -1.487 0.435; C -2.715 -2.100 -0.795; C -3.257 -0.585 0.970; H 0.759 -2.554 3.688; H 0.802 -2.977 1.960; H -0.221 -3.896 3.079; H -2.226 -2.745 4.144; H -2.666 -1.102 3.660; H -1.215 -1.373 4.629; H -1.185 -3.178 0.812; H -2.669 -3.067 1.777; H -3.604 -2.733 -0.645; H -2.971 -1.322 -1.516; H -1.910 -2.707 -1.208; H -2.840 -0.024 1.804; H -4.159 -1.119 1.309; H -3.550 0.127 0.196; N 1.685 0.077 1.483; H 0.637 -0.468 2.192; H 2.485 -0.518 1.321; H 2.021 0.984 1.779"}}, "rates": {"method": "Transition-state theory for this one path, with no tunnelling or recrossing, for a free precursor molecule in 100 Pa of the co-reactant. It's capped where the step or its reverse would outrun the collisions of hard spheres 5 Å across. Where the two bind by over about 90 kJ/mol, most of the precursor can be held as their complex, and reacts more slowly than this. It's the forward rate alone, in the high-pressure limit, so a small molecule at a reactor's pressure can be far slower, and a surface far faster. The rates aren't checked against measurements, and an error of 10 kJ/mol changes one 8-fold at 300 °C. The methods share their entropies, whose error can be tenfold too, and isn't in the spread.", "200 °C": {"log10_of_the_rate_per_s": {"ωB97M-V": -4.3, "PBE0-D3(BJ)": -3.2, "r²SCAN-D4": -3.3, "ωB97M(2)": -5.0}, "spread_across_methods_in_powers_of_ten": 1.8, "in_ωB97M-V": {"set_by": "the saddle", "ΔH_kJ_per_mol": 59, "log10_of_the_prefactor_of_exp(−ΔH/RT)_per_s": 2.1}}, "300 °C": {"log10_of_the_rate_per_s": {"ωB97M-V": -3.2, "PBE0-D3(BJ)": -2.3, "r²SCAN-D4": -2.3, "ωB97M(2)": -3.7}, "spread_across_methods_in_powers_of_ten": 1.5, "in_ωB97M-V": {"set_by": "the saddle", "ΔH_kJ_per_mol": 60, "log10_of_the_prefactor_of_exp(−ΔH/RT)_per_s": 2.3}}, "400 °C": {"log10_of_the_rate_per_s": {"ωB97M-V": -2.3, "PBE0-D3(BJ)": -1.6, "r²SCAN-D4": -1.6, "ωB97M(2)": -2.8}, "spread_across_methods_in_powers_of_ten": 1.2, "in_ωB97M-V": {"set_by": "the saddle", "ΔH_kJ_per_mol": 61, "log10_of_the_prefactor_of_exp(−ΔH/RT)_per_s": 2.4}}}, "species": [{"species": "Sn(dmamp)2", "name": "bis(1-dimethylamino-2-methyl-2-propoxo)tin", "formula": "C12H28N2O2Sn", "spin": "singlet", "spins_tried": ["singlet", "triplet"], "starts_relaxed": {"by the learned potential": 38, "by DFT, until clearly higher": 5}, "in_PBE0-D3(BJ)": {"bonds_to_the_centre": [{"ligand": "dmamp", "count": 1, "binds": "by 2 of its 2 possible donor atoms", "distances_Å": {"Sn–O": 2.06, "Sn–N": 2.575}, "sum_of_those_bonds'_orders": 0.89, "ligand's_intrinsic_charge_e": -0.4}, {"ligand": "dmamp", "count": 1, "binds": "by 2 of its 2 possible donor atoms", "distances_Å": {"Sn–O": 2.042, "Sn–N": 2.457}, "sum_of_those_bonds'_orders": 0.95, "ligand's_intrinsic_charge_e": -0.39}], "angles_degrees": {"N–Sn–N": [144], "N–Sn–O": [73, 74, 79, 86], "O–Sn–O": [97]}, "centre's_charge_e": {"intrinsic": 0.78, "Bader": 1.29}, "dipole_moment_D": 0.77, "highest_filled_level_eV": -5.56, "orbital_gap_eV": 5.34, "zero_point_energy_kJ_per_mol": 1050.7, "entropy_at_298_K_J_per_mol_K": 623, "strongest_harmonic_infrared_bands_[cm⁻¹,km/mol]": [[970, 99], [1188, 99], [2994, 105], [3003, 332], [3124, 132]], "atoms_Å": "Sn 0.000 0.000 0.000; O 0.509 1.737 0.983; C 1.840 1.974 1.315; C 2.617 2.443 0.082; C 1.883 3.082 2.365; C 2.437 0.713 1.970; N 2.210 -0.520 1.217; C 3.273 -0.811 0.267; C 2.025 -1.660 2.104; H 3.686 2.553 0.281; H 2.224 3.410 -0.234; H 2.484 1.756 -0.755; H 1.305 2.790 3.244; H 2.906 3.308 2.676; H 1.440 3.989 1.952; H 1.929 0.597 2.928; H 3.508 0.846 2.179; H 3.431 0.025 -0.408; H 3.000 -1.683 -0.328; H 4.219 -1.023 0.785; H 1.153 -1.495 2.732; H 2.916 -1.831 2.725; H 1.841 -2.556 1.509; O -0.923 -0.906 1.580; C -1.874 -0.256 2.369; C -1.256 0.133 3.712; C -3.031 -1.219 2.634; C -2.361 1.056 1.695; N -2.203 1.062 0.243; C -2.251 2.421 -0.278; C -3.164 0.211 -0.441; H -0.927 -0.762 4.241; H -0.396 0.782 3.540; H -1.971 0.664 4.347; H -2.641 -2.119 3.112; H -3.528 -1.522 1.712; H -3.778 -0.772 3.295; H -1.747 1.878 2.062; H -3.407 1.260 1.964; H -1.460 3.005 0.189; H -3.224 2.891 -0.086; H -2.083 2.402 -1.356; H -3.011 -0.827 -0.151; H -4.196 0.502 -0.204; H -3.015 0.291 -1.518"}}, {"species": "NH3", "name": "ammonia", "formula": "H3N", "smiles": "N", "spin": "singlet"}, {"species": "Sn(NH2)(dmamp)", "name": "amido(1-dimethylamino-2-methyl-2-propoxo)tin", "formula": "C6H16N2OSn", "spin": "singlet", "spins_tried": ["singlet", "triplet"], "starts_relaxed": {"by the learned potential": 38, "by DFT, until clearly higher": 4}, "in_PBE0-D3(BJ)": {"bonds_to_the_centre": [{"ligand": "NH2", "count": 1, "distances_Å": {"Sn–N": 2.055}, "bond_order": 0.92, "relaxed_force_constant_N_per_m": 208, "ligand's_intrinsic_charge_e": -0.41}, {"ligand": "dmamp", "count": 1, "binds": "by 2 of its 2 possible donor atoms", "distances_Å": {"Sn–O": 2.038, "Sn–N": 2.469}, "sum_of_those_bonds'_orders": 1.01, "ligand's_intrinsic_charge_e": -0.34}], "angles_degrees": {"N–Sn–N": [92], "N–Sn–O": [77, 90]}, "centre's_charge_e": {"intrinsic": 0.76, "Bader": 1.2}, "dipole_moment_D": 3.35, "highest_filled_level_eV": -5.81, "orbital_gap_eV": 5.38, "zero_point_energy_kJ_per_mol": 591.2, "entropy_at_298_K_J_per_mol_K": 474, "strongest_harmonic_infrared_bands_[cm⁻¹,km/mol]": [[422, 69], [1237, 62], [3014, 64], [3021, 90], [3122, 69]], "atoms_Å": "Sn 0.000 0.000 0.000; N 0.008 1.657 -1.214; H -0.472 2.461 -0.829; H 0.878 1.955 -1.632; O -1.416 0.864 1.184; C -2.653 0.229 1.281; C -3.658 1.216 1.864; C -2.565 -0.986 2.208; C -3.132 -0.121 -0.142; N -2.125 -0.818 -0.954; C -2.214 -0.422 -2.358; C -2.228 -2.270 -0.852; H -3.330 1.519 2.859; H -3.714 2.108 1.239; H -4.657 0.778 1.947; H -2.345 -0.639 3.218; H -1.751 -1.653 1.918; H -3.496 -1.558 2.233; H -3.334 0.830 -0.637; H -4.065 -0.697 -0.125; H -1.991 0.639 -2.452; H -3.208 -0.644 -2.765; H -1.470 -0.974 -2.937; H -2.180 -2.588 0.185; H -3.174 -2.623 -1.283; H -1.403 -2.733 -1.393"}}, {"species": "Hdmamp", "name": "1-dimethylamino-2-methyl-2-propanol", "formula": "C6H15NO", "smiles": "CN(C)CC(C)(C)O", "spin": "singlet"}], "run_times": ["search over shapes, conformers and spins, with the learned potential OrbMol-v2, 4 runs (4 to 45 atoms): 11 to 394 s each on 4 vCPUs (AMD EPYC).", "PBE0-D3(BJ) relaxations and vibrations, in the DFT code, 2 runs (26 to 45 atoms): 557 to 1,106 s each on 16 vCPUs (AMD EPYC).", "single points in four functionals, with PBE0's charges and bond orders, in the DFT code, 2 runs (26 to 45 atoms): 148 to 402 s each on 16 vCPUs (AMD EPYC).", "PBE0-D3(BJ) relaxations and vibrations, in the DFT code (4 atoms): 7 s on 4 vCPUs (AMD EPYC).", "single points in four functionals, with PBE0's charges and bond orders, in the DFT code (4 atoms): 15 s on 4 vCPUs (AMD EPYC).", "PBE0-D3(BJ) relaxations and vibrations, in the DFT code (23 atoms): 56 s on 8 vCPUs (AMD EPYC).", "single points in four functionals, with PBE0's charges and bond orders, in the DFT code (23 atoms): 85 s on 8 vCPUs (AMD EPYC).", "PBE0 single points without and with spin–orbit coupling, in the DFT code, 2 runs (45 to 49 atoms): 37 to 39 s each on 16 vCPUs (AMD EPYC).", "PBE0 single points without and with spin–orbit coupling, in the DFT code (4 atoms): 3 s on 4 vCPUs (AMD EPYC).", "PBE0 single points without and with spin–orbit coupling, in the DFT code, 2 runs (23 to 26 atoms): 14 to 25 s each on 8 vCPUs (AMD EPYC).", "search for the saddle point, with the learned potential OrbMol-v2 (49 atoms): 2,046 s on 4 vCPUs (AMD EPYC).", "PBE0-D3(BJ) saddle search and vibrations, in the DFT code (49 atoms): 432 s on 32 vCPUs (AMD EPYC).", "single points in four functionals, with PBE0's charges and bond orders, in the DFT code (49 atoms): 308 s on 32 vCPUs (AMD EPYC)."]}